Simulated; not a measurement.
{"step": "WOF4* → WOF3* + F*", "covered_by": "H*, 9 in the cell, or 7.2 a nm²", "face": "tetragonal WSi₂(112)", "about": "Part of a network of reactions for the thermal atomic layer deposition of WSi2 on itself. The slab was cut from the crystal at rev-vdW-DF2's lattice (a = 3.226, c = 7.858 Å), and is 8.4 Å thick, with its lowest 57% of atoms held and Si outermost. In rev-vdW-DF2 it had the lowest surface energy of 19 endings of 9 low-index faces that aren't polar, each in its smallest cell, at chemical potentials midway between those of the film's equilibria with its two neighbouring solids. In rev-vdW-DF2's tests of this slab with Cl, CO and an adatom, a finer k-mesh than the energies' moved an energy of adsorption by up to 0.005 eV (0.3%), a wider cell (where the site was the same) by 0.04 eV (2.4%), and more held layers by 0.09 eV (5.5%), where the percentages are of those energies' mean size. Its outer atoms shift off their symmetric places, in patterns that lie within 0.02 eV a cell of one another. The film is taken to be this form of the crystal, though it may grow in another, or be amorphous.", "method": "Plane-wave PAW DFT in our DFT code. rev-vdW-DF2 made the structures and vibrations, from starts that learned potentials proposed, and r²SCAN+rVV10, optB88-vdW and RPBE are single points on those structures. optB88-vdW is close kin to rev-vdW-DF2, so their agreement shows little. RPBE has no dispersion, so it binds large fragments too weakly, to the slab and to each other. A star marks what is adsorbed. Energies are electronic, with no zero-point energy unless they say so. PET-MAD ran with D3 dispersion. The slab is W24Si60, with its lowest 48 atoms held, in a cell of 1.24 nm² by 27.5 Å, with a dipole correction. Its k-mesh is 2×2 shifted for structures and 3×3 for energies, which are extrapolated from a Gaussian smearing of 0.2 eV. Each energy had a search for lower electronic states. rev-vdW-DF2's also tested for a magnet, and the other methods have spin only where it found one. In a bond or a structure the slab's atoms are marked (s) and the layer's (l), and z is from the slab's highest atom under the layer alone. Atoms count as bonded within 1.22 times the sum of their covalent radii plus 0.1 Å, and hollows of different stacking aren't told apart. Wavenumbers are with the slab held still, so by the reduced mass the stretch of a bond to one of its atoms is too low, by up to about half where that atom is much the lighter. The layer is held still too, so the stretch of a heavy atom's bond to one of its light atoms can be several times too low. The layer's copies are spectators, and whatever the equation names is added to them. Every structure has that same count, which stay whole on the slab but are arranged anew, and its energy is taken against the layer alone, as its own search arranged it, which needn't be the lowest way. What is added can squeeze the spectators into the rest of a small cell, which can cost more than on a wide face at this coverage. Only a metal atom that is added, bare or in a complex, may bond to spectators, and not if one of its ligands is their like. Any other bond to one counts as another species, and so as another step. Whether such a layer would form, or last at a process's temperature, isn't tested here. Each reactant and product is at its lowest found, in a cell of its own with the whole layer. But WOF4* was sought by landing the free molecule, so a lower form may lie behind a barrier. A path may pass through such a form, and the values still count from the given one.", "the_layer_alone_in_rev-vdW-DF2": {"copies_by_their_bonds": {"H to 1 Si": 6, "H to 1 W": 3}}, "search": "The learned potential PET-MAD began 18 scans and 40 guesses with the bonds half made, tried tops in 96 further arrangements of the spectators, and refined the lowest. DFT tried 3 of its lowest paths, and a lower one may exist. Moves between sites, of the spectators too, are taken to be faster than the step.", "known_errors": ["Against 15 barriers of small molecules on Ru, Rh, Ir and NiAl, derived from measurements (three are those of functionals that match molecular beams, one of them RPBE), the mean absolute error was 0.41 eV (46% of the mean size) in rev-vdW-DF2, 0.50 (55%) in r²SCAN+rVV10, 0.35 (39%) in optB88-vdW and 0.16 (18%) in RPBE. On average rev-vdW-DF2 put the 7 from the gas 0.56 eV (77%) too low, the 5 splittings on the surface 0.29 eV (31%) too low and the 3 recombinations 0.28 eV (22%) too high. In rev-vdW-DF2, 29 differences between them of over 0.2 eV (0.87 on average) were 58% off, and 86% had the right sign. So rev-vdW-DF2 missed our pass mark (0.2 eV and 25%, with differences under 50% off and 85% right in sign). RPBE met it. Trends between faces are barely tested. No measured case had a halogen, a precursor or a large ligand, or was on Mo or a silicide.", "In all 26 whole reactions that were checked against tabulated enthalpies (of metal halides, carbonyls and RuO₄), all four methods put the way from the gaseous precursor to the film too far uphill, by a mean 1.6 to 1.9 eV a molecule (47% to 57% of the mean size). Their spread doesn't show this error, and how it's shared among the steps is unknown.", "That check is of clean faces. Among spectators only two values were checked, water's binding among O on Ru and CO's barrier to burning among O on Rh (with 0.44 of a layer, against the measured 0.5), and the mean absolute error was 0.18 eV (20% of the mean size) in rev-vdW-DF2, 0.33 (37%) in r²SCAN+rVV10, 0.18 (21%) in optB88-vdW and 0.27 (30%) in RPBE. These are too few for a pass.", "A lower arrangement may exist. A fragment that is no step's reactant has seldom had such a start.", "Of 161 random states and tops on covered faces, a search twice as long from another seed found one lower by over 0.1 eV for 29 (18%), by 1.12 eV at most, and only a higher one for 25. It found one for 1 of the 2 that had none.", "In 14 random cases with no spin in the narrower cells, VASP's r²SCAN+rVV10 gave the saddles' heights over their two ends within 0.008 eV of this program's on average (1.0% of their mean size), and 0.04 eV at worst."], "outcome": "The top is a saddle that was converged on DFT's forces, with a negative curvature along its mode. DFT relaxations from its two sides gave the structures before and after it. Those could stop at 0.05 eV/Å, so either may be a shelf and no true minimum.", "top_above_the_reactants_eV": {"covered": {"r²SCAN+rVV10": 0.76, "optB88-vdW": 0.67, "RPBE": 0.9}, "clean": {"rev-vdW-DF2": 0.03, "r²SCAN+rVV10": -0.23, "optB88-vdW": 0.07, "RPBE": 0.45}}, "top_above_the_free_molecule_eV": {"covered": {"optB88-vdW": 0.06, "RPBE": 0.97, "signs": "agree"}, "clean": {"rev-vdW-DF2": -0.53, "r²SCAN+rVV10": -0.85, "optB88-vdW": -0.63, "RPBE": 0.43}}, "rise_of_the_top_from_the_clean_face_eV": {"r²SCAN+rVV10": 1.03, "optB88-vdW": 0.69, "RPBE": 0.53, "signs": "agree"}, "rates": {"about": "By transition-state theory, at kT/h over the highest in free energy of the top and the two sides, with no tunnelling, diffusion or count of equivalent paths. Where two fragments meet, a constant is per site, and is to be multiplied by both coverages. The adsorbate's atoms vibrate harmonically on a rigid slab, with imaginary modes and those under 50 cm⁻¹ raised to that, which understates the entropy of what is loosely bound. They leave out the layer's own vibrations and the entropy of its arrangements. The products apart have no energy here, so no rise to them is counted.", "°C": [200, 300, 400], "forward": {"rev-vdW-DF2_zero_point_change_to_the_top_eV": -0.02, "rev-vdW-DF2_prefactor_over_the_top_at_300_°C_per_s": "1.7e+12", "log10_rate_constant_per_s": {"rev-vdW-DF2": [5.5, 6.7, 7.5], "r²SCAN+rVV10": [4.4, 5.8, 6.7], "optB88-vdW": [5.3, 6.5, 7.4], "RPBE": [2.8, 4.5, 5.7], "range": [2.7, 2.2, 1.8], "range_without_RPBE": [1.1, 0.9, 0.8]}}, "from_the_gas": {"about": "Of an ideal gas that is trapped at every collision, and then either leaves or takes this step, on 15 sites a nm². It assumes a free way to where the path begins, which may be a ready hole in the layer, so the real chance may be orders of magnitude lower.", "collisions_per_site_and_s_at_10_Pa": [4900.0, 4400.0, 4100.0], "log10_chance_per_collision_if_the_way_in_is_free": {"rev-vdW-DF2": [-6.2, -5.8, -5.4], "r²SCAN+rVV10": [-6.3, -5.8, -5.4], "optB88-vdW": [-5.1, -4.8, -4.6], "RPBE": [-14.8, -12.8, -11.4], "range": [9.7, 8.0, 6.8], "range_without_RPBE": [1.2, 1.0, 0.8]}}}, "in_rev-vdW-DF2": {"apart": {"WOF4*": "no bond to the slab"}, "along_the_path": {"before": {"eV_against_the_top_on_the_structures_mesh": -0.16, "parting_W1–F2_Å": 1.89, "bonded": "W to 1 Si"}, "top": {"eV_against_the_top_on_the_structures_mesh": 0.0, "parting_W1–F2_Å": 2.03, "bonded": "W to 1 Si; F to 1 Si"}, "after": {"eV_against_the_top_on_the_structures_mesh": -0.48, "parting_W1–F2_Å": 3.56, "bonded": "W to 1 Si; F to 1 Si"}}, "at_the_top": {"bonds_to_the_slab_Å": {"W1–Si(s)": [2.85], "F2–Si(s)": [2.1]}, "own_bonds_Å": {"W1–F2": 2.03, "W1–F3": 1.88, "W1–F4": 1.85, "W1–F5": 1.87, "W1–O6": 1.71}, "bader_charge_e": -0.42, "bader_charges_e": {"W1": 2.91, "F2": -0.75, "F3": -0.62, "F4": -0.59, "F5": -0.61, "O6": -0.76}, "work_function_eV": {"the_layer_alone": 4.82, "with_it": 5.46}, "wavenumbers_cm-1": "53i 21 36 49 76 91 178 185 191 248 253 276 316 404 629 636 684 966", "to_the_nearest_spectators_Å": ["F2–H(l) 2.94", "F2–H(l) 2.94", "F5–H(l) 3.04"], "structure_Å": "W1 0.00 0.00 2.73; F2 -1.65 0.12 1.57; F3 0.34 1.77 2.23; F4 1.70 -0.11 3.46; F5 -0.10 -1.86 2.61; O6 -1.07 0.24 4.05; Si(s) 0.86 -0.38 0.05; Si(s) -1.60 0.31 -0.53; H(l) -4.19 1.09 0.45; H(l) -2.51 2.93 1.49; H(l) -2.41 -3.50 1.49"}}, "notes": ["WOF4* is bound differently on the clean face (W to 1 Si), so the two faces' values are of unlike states.", "On the clean face, the saddle's mode hardly changes the reacting W–F distance, so it's mainly another motion, such as a turn, a slide or an approach to the slab.", "The two faces' tops are bound in unlike ways, so their difference includes a change of path.", "Where a top lies below the reactants or the products, the barrier is only the rise to the higher of those."], "doubts": ["The barrier to getting through the layer from the gas has no estimate here, and may be what limits this step."], "run_times": ["a search for a fragment's layers with the learned potential PET-MAD (113 atoms): 2,451 s on 16 vCPUs (AMD EPYC).", "anneals by molecular dynamics, and relaxations with a learned potential, and not DFT (93 atoms): 118 s on one shared H100.", "relaxations with a learned potential, and not DFT (93 atoms): 2 s on one shared H100.", "rev-vdW-DF2 relaxation of a slab in our DFT code, 5 runs (93 atoms): 58 to 358 s each on 16 vCPUs (AMD EPYC, Intel Xeon).", "rev-vdW-DF2 single point on a slab in our DFT code, with a search for lower electronic states, 4 runs (93 to 99 atoms): 25 to 579 s each on 16 vCPUs (AMD EPYC, Intel Xeon).", "a search for a fragment's poses with the learned potential PET-MAD (90 atoms): 1,081 s on 16 vCPUs (AMD EPYC).", "a search for a step's saddles with the learned potential PET-MAD, 2 runs (90 to 99 atoms): 2,298 to 2,805 s each on 16 vCPUs (Intel Xeon).", "a search for a fragment's poses among spectators with the learned potential PET-MAD (99 atoms): 350 s on 16 vCPUs (AMD EPYC).", "rev-vdW-DF2 search for a saddle and its ends in our DFT code, with the learned potential PET-MAD choosing the steps (99 atoms): 2,132 s on 16 vCPUs (Intel Xeon).", "r²SCAN+rVV10 single point on a slab in our DFT code, with a search for lower electronic states, 2 runs (93 to 99 atoms): 112 to 375 s each on 16 vCPUs (AMD EPYC, Intel Xeon).", "optB88-vdW single point on a slab in our DFT code, with a search for lower electronic states, 2 runs (93 to 99 atoms): 31 to 278 s each on 16 vCPUs (AMD EPYC, Intel Xeon).", "RPBE single point on a slab in our DFT code, with a search for lower electronic states, 2 runs (93 to 99 atoms): 34 to 111 s each on 16 vCPUs (AMD EPYC, Intel Xeon).", "rev-vdW-DF2 force constants of an adsorbate by finite differences in our DFT code (99 atoms): 493 s on 16 vCPUs (AMD EPYC)."]}